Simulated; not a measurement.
{"material": "amorphous As₅₀Sn₁₅Sb₅Te₃₀", "nominal_atomic_percent": {"As": 50.0, "Sb": 5.0, "Sn": 15.0, "Te": 30.0}, "how_its_cells_were_made": "A learned potential (a NEP) cooled 6 melts of about 100 atoms (starting temperature 1200 K) at 0.7 K/ps, under 0.3 GPa, and another, PET-MAD, annealed them. VASP, in r²SCAN+rVV10 without spin, then relaxed each glass's atoms and volume at 0 K. The melts were cooled under a load, which was chosen to bring six trial glasses near their measured densities. So fast a quench leaves more disorder than a real glass has, and the composition may really crystallise or unmix.", "cell": "Number 1 of 6. One cell's values scatter about the glass's.", "atoms_in_the_cell": {"As": 49, "Sb": 5, "Sn": 15, "Te": 29}, "structure": {"method": "A learned potential's quench, last relaxed in r²SCAN+rVV10 by our DFT code.", "cubic_cell_side_angstrom": 14.296, "positions_angstrom": {"As": [[10.21, 9.34, 0.7], [2.51, 1.82, 10.46], [11.56, 8.07, 8.68], [12.36, 5.93, 13.08], [1.95, 4.97, 7.22], [3.55, 12.61, 5.72], [12.0, 10.22, 2.19], [6.47, 12.83, 3.92], [4.8, 14.06, 8.63], [5.14, 3.07, 7.53], [2.56, 8.36, 11.25], [13.98, 4.15, 5.52], [2.54, 13.73, 9.63], [13.8, 6.32, 11.04], [14.0, 3.03, 11.99], [1.67, 12.62, 7.49], [3.07, 0.53, 12.53], [8.3, 6.47, 8.68], [11.54, 4.18, 9.04], [10.64, 11.2, 13.47], [10.4, 6.21, 9.96], [14.06, 2.01, 6.92], [10.26, 6.96, 12.32], [2.85, 2.67, 6.78], [5.29, 5.53, 7.07], [6.27, 13.49, 10.52], [9.45, 8.38, 7.47], [4.38, 7.07, 10.11], [12.44, 5.97, 7.38], [3.0, 10.91, 8.76], [5.01, 11.86, 7.57], [0.92, 3.09, 3.62], [4.45, 3.33, 9.89], [2.84, 4.73, 12.5], [6.45, 3.37, 4.38], [4.82, 6.25, 12.41], [8.93, 4.69, 7.01], [2.81, 5.22, 9.54], [7.14, 5.43, 5.47], [13.37, 8.99, 0.53], [4.45, 12.75, 11.98], [3.45, 5.81, 5.43], [10.61, 6.01, 5.76], [3.27, 3.42, 4.48], [1.34, 6.71, 12.67], [11.74, 3.58, 12.77], [13.9, 4.16, 9.83], [8.47, 2.03, 4.76], [8.3, 11.21, 4.21]], "Sb": [[6.63, 4.15, 1.79], [4.84, 1.79, 14.18], [13.62, 11.27, 13.39], [1.51, 9.01, 1.67], [3.5, 10.12, 4.72]], "Sn": [[6.67, 1.77, 11.32], [4.55, 11.99, 2.06], [0.81, 1.24, 0.24], [10.67, 1.06, 10.36], [7.91, 7.58, 3.5], [7.14, 0.48, 6.65], [14.1, 8.25, 5.49], [8.1, 10.6, 8.54], [11.94, 13.16, 5.37], [7.9, 7.09, 14.04], [12.43, 6.09, 2.1], [13.33, 12.13, 9.06], [11.63, 14.23, 0.01], [10.71, 9.52, 11.29], [8.38, 12.11, 12.12]], "Te": [[9.19, 12.68, 6.45], [11.59, 1.21, 7.08], [6.63, 9.56, 5.49], [12.38, 2.69, 0.89], [10.35, 12.39, 9.84], [3.7, 0.47, 2.2], [0.45, 0.64, 4.71], [7.85, 10.01, 1.55], [13.76, 9.88, 10.86], [13.62, 0.41, 11.85], [8.31, 2.08, 8.95], [3.04, 3.93, 0.68], [9.25, 5.18, 1.63], [9.0, 0.77, 12.85], [2.74, 8.82, 7.19], [10.42, 13.6, 2.73], [13.94, 13.23, 1.65], [0.92, 6.37, 2.95], [6.96, 4.79, 12.41], [2.28, 11.38, 14.02], [7.85, 0.44, 2.7], [6.12, 12.87, 14.06], [7.62, 9.33, 11.28], [11.48, 8.29, 3.9], [11.64, 4.04, 4.26], [3.97, 9.15, 13.31], [12.42, 10.42, 6.88], [0.69, 10.6, 3.91], [5.45, 6.68, 2.14]]}}, "density": {"method": "The volume that VASP's r²SCAN+rVV10 gave after the learned potential's quench.", "known_error": "It was about 4% under the measured density in 32 chalcogenide glasses and films.", "g_per_cm3": 5.55}, "thermal_conductivity": {"method": "Calculated by the harmonic theory of Allen and Feldman, in r²SCAN+rVV10 without spin, by our plane-wave PAW DFT code. That relaxed the cell's atoms again at its volume, to 0.003 eV/Å, and found its force constants by perturbation theory, at 300 eV and Γ. They were interpolated to 4×4×4 wavevectors. The long-ranged forces of the Born charges are left out in this cell, where the filled and empty levels at that k-point, which may be a defect's, lie within 0.5 eV, and the levels there are smeared by 0.05 eV. A mode's diffusivity sums its couplings to the others by the heat flux, and we gave that sum's delta function a Gaussian's standard deviation of 0.35 meV, which is four spacings of the lower half of the modes. The modes have Bose–Einstein statistics, and the structure is frozen at every temperature. Anharmonicity, the long free paths of sound waves, any electrons' heat and a film's interfaces are left out.", "known_error": "It usually reads low, and it failed its check on changes. For about 35 chalcogenide glasses and films at room temperature, it gave a median of about 0.75 of the measured value, and 0.6 to 1.15 for eight in ten. Most bulk selenides read about 0.7, as did Ge₂Sb₂Te₅, the best-measured film, while one laboratory's films and two Te-rich glasses mostly read high. It followed the changes among bulk Ge–Ga–Se glasses, but among like tellurides it did worse than assuming none. Other temperatures are unchecked, and many such glasses soften or crystallise below 600 K.", "at_300_k_w_per_m_k": 0.17, "along_x_y_and_z_at_300_k_w_per_m_k": [0.175, 0.168, 0.168], "by_temperature_w_per_m_k": {"100 K": 0.159, "150 K": 0.166, "200 K": 0.168, "250 K": 0.17, "300 K": 0.17, "400 K": 0.171, "500 K": 0.171, "600 K": 0.172}}, "run_times": ["r²SCAN+rVV10 relaxation, perturbation theory and Allen–Feldman sums in our DFT code (98 atoms): 921 s on 16 vCPUs (AMD EPYC)."]}